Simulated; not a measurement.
{"formula": "YAlO3", "space_group": "Pnma", "property": "relaxed structure and ground state", "method": {"name": "HSEsol", "program": "dft", "in_general": "The crystal is relaxed with density functional theory in a plane-wave PAW code, using HSEsol, a hybrid of PBEsol with a quarter of exact exchange at short range, with spin. DFT starts from a learned potential's guess (PET-MAD or PET-OMat) where that lies near the starting structure, and from the starting structure too where the guess goes far. A few collinear magnetic orders are tried wherever a moment survives, and the relaxation keeps the starting symmetry unless such an order lowers it. All this is at 0 K, for perfectly ordered crystals, without zero-point energy, spin–orbit coupling, a Hubbard U or long-range dispersion forces. Here r²SCAN relaxes each crystal first and searches its magnetic orders. HSEsol then relaxes it again on a coarser k-mesh, and its energy is corrected to the usual mesh by the change that r²SCAN shows between the two. In HSE06, where we tested it, that leaves an error of about 2 meV per atom in an insulator, and up to 20 in a metal. Where both functionals give a crystal no moments and a gap of over 0.15 eV, and r²SCAN shows that the coarser mesh displaces its structure, that is corrected in the same way.", "caveats": ["HSEsol keeps HSE06's screening length, which HSE06's authors chose partly by its agreement with 13 solids' measured band gaps, and this crystal may have been among them."]}, "values": {"volume_Å3_per_atom": 9.92, "density_g_per_cm3": 5.48, "formation_energy_eV_per_atom": -3.594, "band_gap_eV": 7.42, "least_direct_gap_eV": 7.44, "magnetic_order": "none"}, "structure": {"cell": {"a": 5.291, "b": 7.31, "c": 5.132}, "sites": [["Y", "4c", 0.0549, 0.25, 0.4872], ["Al", "4a", 0, 0, 0], ["O", "4c", 0.4774, 0.25, 0.5852], ["O", "8d", 0.2057, 0.5449, 0.7053]], "relaxed_in": "HSEsol", "starting_structure": "a calculated one from the Materials Project", "before_relaxation": {"space_group": "Pnma", "cell": {"a": 5.317, "b": 7.372, "c": 5.176}, "sites": [["Y", "4c", 0.0523, 0.25, 0.4881], ["Al", "4a", 0, 0, 0], ["O", "4c", 0.4787, 0.25, 0.5832], ["O", "8d", 0.2066, 0.5439, 0.7063]]}}, "notes_on_the_results": {"notes": ["Relaxed YAlO₃: space group Pnma, 20 atoms in the primitive cell, 9.92 Å³ per atom, 5.48 g/cm³", "Neighbours: Y has 8 O at 2.23 to 2.56 Å [1 more O at 2.97 Å]. Al has 6 O (2 at 1.88, 2 at 1.89 and 2 at 1.91 Å) [AlO₆ octahedron]. O1 has 2 Al at 1.88 Å (152° apart) and 2 Y at 2.23 and 2.29 Å. O2 has 2 Al at 1.89 and 1.91 Å (152° apart) and 3 Y (1 at 2.26, 1 at 2.44 and 1 at 2.56 Å). The shortest Y–Al distance is 2.98 Å, Y–Y 3.60 Å and Al–Al 3.66 Å.", "Formation energy: −3.594 eV per atom, from hcp Y (space group P6_3/mmc, ferromagnetic in the lowest state that our search found in HSEsol, unlike the real metal), fcc Al (space group Fm-3m) and O₂ molecules.", "Magnetism: no moments.", "r²SCAN had relaxed the crystal to 10.18 Å³ per atom.", "Band gap (HSEsol): 7.42 eV, indirect, from Γ to a point near k = (0, 0, 0.19). At their nearest, the two edges' k-points lie 0.23 Å⁻¹ apart. The least direct gap is 7.44 eV, at Γ. On this structure r²SCAN's gap is 6.39 eV, and its least direct gap is 6.41 eV. Here k is in the reciprocal axes of the conventional cell."]}, "run_times": {"this_calculation": ["r²SCAN single point, 4 runs (20 atoms): from 3 s (3×3×3 k-mesh) to 16 s (200 k-points) on 4 vCPUs, summing to 37 s.", "r²SCAN relaxation (20 atoms, 54 k-points, 5 steps): 21 s on 4 vCPUs (Intel Xeon Platinum 8259CL).", "HSEsol relaxation (20 atoms, 3×3×3 k-mesh, 5 steps): 62 s on 16 vCPUs (AMD EPYC).", "r²SCAN single point with band energies (20 atoms, 54 k-points, bands at 81 k-points): 6 s on 16 vCPUs (AMD EPYC).", "r²SCAN single point with band energies, 3 runs (20 atoms, 54 k-points): from 4 s (bands at 19 k-points) to 5 s (bands at 7 k-points) on 4 vCPUs, summing to 14 s.", "HSEsol single point with band energies (20 atoms, 36 k-points, bands at 5 k-points): 43 s on 16 vCPUs (Intel Xeon).", "Together these used 34 vCPU-minutes."]}}